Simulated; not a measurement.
{"formula": "Pd8GaSn2", "space_group": "Immm", "property": "relaxed structure and formation energy", "method": {"name": "r²SCAN", "program": "dft", "known_error": "On alloys and other crystals with few anions or none in our tests, it missed measured formation enthalpies by 0.05 eV per atom and volumes by 1.5% on average. Its competing phases and elements may have used any of our builds. Put on one zero, their energies agreed within 0.13 meV per atom in nine of ten, but about one magnetic run in fifty ended in another state."}, "notes": ["A learned potential took the relaxation's first steps, and DFT finished it. No distortion of lower symmetry was looked for, except any that an order of spins or orbitals brings, so the crystal may be unstable against one.", "The values with spin–orbit coupling rest on a further run, with no atom moved. All the others leave it out.", "The hull is built from a list of measured and predicted phases of these elements, in the same method. Most of those were relaxed by a learned potential and then loosely by DFT, which in a few left the potential's cell as it was.", "In our tests the cohesive energies of 22 transition metals missed by 0.4 eV per atom on average, and a compound carries its elements' errors in proportion.", "The states at the Fermi level are averaged over about 0.1 eV.", "A label such as Pd1 counts that element's sites, in the structure's order.", "The formation energy is relative to fcc Pd (ferromagnetic in r²SCAN, unlike the real metal; the moments lower that metal by about 10 meV per Pd atom), α-Ga and grey Sn.", "Our list of phases has no other structure of this formula, so none was compared.", "r²SCAN puts grey tin, the reference for Sn, about 0.1 eV per atom too far below white tin, the metal (against the real difference in Mehl et al., arXiv:2010.07168). So a metal's formation energy can be about 0.1 eV too high for each Sn atom, as our fit to measured intermetallics also finds, with a wide scatter. That changes its energy above the hull only where elemental Sn is a competing phase."], "values": {"formation_energy_eV_per_atom": -0.469, "energy_above_hull_meV_per_atom": 70, "cohesive_energy_eV_per_atom": 4.3, "band_gap_eV": 0.0, "states_at_fermi_level_per_eV_per_atom": 0.36, "unenhanced_sommerfeld_coefficient_mJ_per_K2_per_mol_of_atoms": 0.85, "density_g_per_cm3": 10.79, "volume_Å3_per_atom": 16.21, "magnetic_order": "none", "formation_energy_with_spin_orbit_eV_per_atom": -0.464, "band_gap_with_spin_orbit_eV": 0.0, "states_at_fermi_level_with_spin_orbit_per_eV_per_atom": 0.36, "dimensions_of_bonding": 3, "is_polar": false, "nearest_neighbours_Å": {"Pd–Ga": 2.46, "Pd–Sn": 2.71, "Pd–Pd": 2.75}, "neighbours": {"Pd1": "2 Ga at 2.69 Å, 8 Pd at 2.80 to 2.99 Å and 2 Sn at 2.80 Å", "Pd2": "8 Pd (4 at 2.75 and 4 at 2.80 Å) and 4 Sn (2 at 2.92 and 2 at 3.00 Å)", "Pd3": "1 Ga at 2.46 Å, 3 Sn (2 at 2.71 and 1 at 2.83 Å) and 7 Pd at 2.75 to 3.00 Å", "Ga": "8 Pd (4 at 2.46 and 4 at 2.69 Å) [cube]", "Sn": "12 Pd at 2.71 to 3.00 Å [anticuboctahedron]"}, "lowest_mixture_of_other_formulas": [{"formula": "Pd3Sn", "space_group": "Pm-3m", "share_of_atoms": 0.727, "formation_energy_eV_per_atom": -0.5, "structure_is_from": "the Materials Project"}, {"formula": "Pd2Ga", "space_group": "Pnma", "share_of_atoms": 0.273, "formation_energy_eV_per_atom": -0.645, "structure_is_from": "the Materials Project"}], "energy_above_that_mixture_meV_per_atom": 70}, "structure": {"cell": {"a": 4.528, "b": 5.835, "c": 13.501}, "sites": [["Pd", "4g", 0, 0.2505, 0], ["Pd", "4i", 0, 0, 0.1767], ["Pd", "8l", 0, 0.2433, 0.3555], ["Ga", "2b", 0, 0.5, 0.5], ["Sn", "4j", 0.5, 0, 0.3226]], "relaxed_in": "r²SCAN", "before_relaxation": {"source": "a calculated one from the Alexandria database", "space_group": "Immm", "cell": {"a": 4.562, "b": 5.903, "c": 13.619}, "sites": [["Pd", "4g", 0, 0.2518, 0], ["Pd", "4i", 0, 0, 0.1762], ["Pd", "8l", 0, 0.243, 0.3554], ["Ga", "2b", 0, 0.5, 0.5], ["Sn", "4j", 0.5, 0, 0.3219]]}}, "notes_on_the_results": {"notes": ["No lower state came from starting with parallel spins."]}, "run_times": {"relaxation_and_ground_state": ["The learned potential PET-MAD, first guess at the structure, which DFT may not use (11 atoms): 16 s on 4 vCPUs (Intel Xeon).", "r²SCAN single point, 5 runs (11 atoms): from 22 s (200 k-points, light settings) to 52 s (480 k-points) on 4 vCPUs (Intel Xeon), summing to 2.9 min.", "r²SCAN relaxation (11 atoms, 240 k-points, 5 steps): 11 s on 16 vCPUs (Intel Xeon).", "r²SCAN single point with band energies (11 atoms, 240 k-points, bands at 220 k-points): 20 s on 16 vCPUs (Intel Xeon).", "r²SCAN single point with density of states (11 atoms, 135 k-points, 1,080-point k-mesh for the density of states): 14 s on 16 vCPUs (Intel Xeon).", "r²SCAN+SOC single point with density of states (11 atoms, 135 k-points, 1,080-point k-mesh for the density of states): 49 s on 16 vCPUs (Intel Xeon).", "Together these used 38 vCPU-minutes."]}}